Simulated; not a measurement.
{"formula": "CuGaTe2", "space_group": "I-42d", "property": "relaxed structure and ground state", "method": {"name": "BEEF-vdW", "program": "VASP 6.6.1", "in_general": "The crystal is relaxed with density functional theory in VASP, a plane-wave PAW code, using BEEF-vdW, a nonlocal van der Waals functional that was trained on molecules, solids and surfaces, with spin. DFT starts from a learned potential's guess (PET-MAD or PET-OMat) where that lies near the starting structure, and from the starting structure too where the guess goes far. A few collinear magnetic orders are tried wherever a moment survives, and the relaxation keeps the starting symmetry unless such an order lowers it. All this is at 0 K, for perfectly ordered crystals, without zero-point energy, spin–orbit coupling or a Hubbard U. VASP gives the energies, forces and stresses, and our own optimiser moves the atoms and the cell, with the stress corrected for the finite cutoff.", "caveats": ["Spin–orbit coupling, which is left out, may narrow or close this gap. In our tests on 257 tellurides, pooled over methods from PBE and r²SCAN to hybrids and G₀W₀, it took 0.2 eV off the gap in the median, and up to 0.6."]}, "values": {"volume_Å3_per_atom": 29.11, "density_g_per_cm3": 5.54, "formation_energy_eV_per_atom": -0.285, "band_gap_eV": 0.09, "least_direct_gap_eV": 0.09, "magnetic_order": "none"}, "structure": {"cell": {"a": 6.158, "c": 12.284}, "sites": [["Cu", "4a", 0, 0, 0], ["Ga", "4b", 0, 0, 0.5], ["Te", "8d", 0.2386, 0.25, 0.125]], "relaxed_in": "BEEF-vdW", "starting_structure": "a calculated one from the Materials Project", "before_relaxation": {"space_group": "I-42d", "cell": {"a": 6.025, "c": 12.025}, "sites": [["Cu", "4a", 0, 0, 0], ["Ga", "4b", 0, 0, 0.5], ["Te", "8d", 0.2386, 0.25, 0.125]]}}, "measured": ["Measured at an unlisted temperature: a = 5.994 Å and c = 11.910 Å (Hahn et al., Zeitschrift für anorganische und allgemeine Chemie 271, 153, 1953; COD 1542204). The relaxed volume is 8.9% larger. Only the cell is compared, since that entry's coordinates are uncertain."], "notes_on_the_results": {"notes": ["Relaxed CuGaTe₂: space group I-42d, 8 atoms in the primitive cell, 29.11 Å³ per atom, 5.54 g/cm³", "Neighbours: Cu has 4 Te at 2.62 Å [CuTe₄ tetrahedron]. Ga has 4 Te at 2.71 Å [GaTe₄ tetrahedron]. Te has 2 Cu at 2.62 Å and 2 Ga at 2.71 Å.", "Formation energy: −0.285 eV per atom, from fcc Cu (space group Fm-3m), α-Ga (space group Cmce) and trigonal Te (space group P3_121).", "Magnetism: no moments. No lower state came from starting with parallel spins.", "Band gap (BEEF-vdW): 0.09 eV, direct, at Γ. Spin–orbit coupling, which is left out, may narrow or close this gap. In our tests on 257 tellurides, pooled over methods from PBE and r²SCAN to hybrids and G₀W₀, it took 0.2 eV off the gap in the median, and up to 0.6."]}, "run_times": {"this_calculation": ["VASP, BEEF-vdW single point, 4 runs (8 atoms): from 38 s (3×3×3 k-mesh, spin-polarised, light settings) to 1.8 min (5×5×5 k-mesh, spin-polarised, light settings) on 16 vCPUs (AMD EPYC), summing to 5.2 min.", "The learned potential PET-OMat, finite-difference Hessian to precondition DFT's relaxation, 2 runs (8 atoms): 11 to 15 s each on 4 vCPUs (Intel Xeon).", "VASP, BEEF-vdW relaxation, 2 runs (8 atoms): 2.2 min (75 k-points, 3 steps) and 2.7 min (5×5×5 k-mesh, 5 steps) on 16 vCPUs.", "VASP, BEEF-vdW single point with band energies (8 atoms, 200 k-points, bands at 67 k-points): 2.8 min on 16 vCPUs (AMD EPYC).", "Together these used 3.5 vCPU-hours."]}}